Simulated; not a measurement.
{"formula": "Y2Ni2O7", "space_group": "Fd-3m", "property": "band gap under pressure", "method": {"name": "r²SCAN+U (U = 2.4 eV on Ni), from cells of slightly less and more volume with the shape and atoms relaxed, at 0 K", "program": "dft", "known_error": "In our tests of r²SCAN on nine mostly stiff crystals without moments, the gap's dE/d ln V was on average 1.0 eV from the measured one and its dE/dP 7 meV per GPa, though a soft crystal's error per GPa can be many times that."}, "notes": ["The remaining notes are on the crystal's structure and ground state.", "In a compound of low-spin Fe, Co or Ni without moments, the gap in r²SCAN+U can be too wide as well as too narrow."], "structure": {"origin_choice": 2, "cell": {"a": 9.81}, "sites": [["Y", "16c", 0, 0, 0], ["Ni", "16d", 0.5, 0.5, 0.5], ["O", "8a", 0.125, 0.125, 0.125], ["O", "48f", 0.4217, 0.125, 0.125]], "relaxed_in": "r²SCAN+U (U = 2.4 eV on Ni)", "starting_structure": "a calculated one from the Alexandria database"}, "values": {"gap_slope_with_pressure_meV_per_GPa": 10.9, "gap_slope_with_log_volume_eV": -2.26, "least_direct_gap_slope_with_log_volume_eV": -2.26, "hydrostatic_bulk_modulus_GPa": 207}, "ground_state": {"method": "r²SCAN+U", "program": "dft", "energy_above_hull_meV_per_atom": 66, "band_gap_eV": 0.87, "magnetic_order": "none"}, "notes_on_the_results": {"notes": ["With 2% less and more volume (steps of 0.02 in ln V), and the shape and atoms relaxed, the pressure changes by +4.32 and −3.95 GPa, which is a bulk modulus of 207 GPa.", "The r²SCAN+U gap changes by +46 meV when squeezed and by −45 meV when stretched, so dE/d ln V is −2.26 eV and dE/dP is 10.9 meV per GPa.", "The least direct gap changes by +46 meV when squeezed and by −44 meV when stretched, so its dE/d ln V is −2.26 eV and its dE/dP is 10.9 meV per GPa."]}, "run_times": {"this_property": ["r²SCAN+U relaxation in a fixed cell, 3 runs (22 atoms, 6×6×6 k-mesh): from 7 s (2 steps) to 12 s (3 steps) on 16 vCPUs (AMD EPYC), summing to 29 s.", "r²SCAN+U single point with band energies, 3 runs (22 atoms, 6×6×6 k-mesh, bands at 22 k-points): 17 to 18 s each on 4 vCPUs (AMD EPYC), summing to 53 s.", "Together these used 11 vCPU-minutes."]}}